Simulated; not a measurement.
{"material": "Bi(0001) on N-ended TaN(11−21) (ε-TaN structure)", "family": "metal films on conducting carbides and nitrides", "design": {"metal": "Bi(0001)", "substrate": "epsilon-TaN(11-21):N"}, "interface": "Bi(0001) on N-ended TaN(11−21) (ε-TaN structure)", "metal_structure": "α-arsenic", "model": "A clean film on a clean face, at 0 K. It is strained to a common cell with at least six of its atoms to a layer, and never to a smaller one or a multiple of that, even where the two lattices match, so it usually meets the face at many different sites. The work of adhesion is the work to part them, or twice the metal's surface energy if that is less. The contact angle follows from it by the Young–Dupré equation.", "method": "r²SCAN+rVV10 with PAW at 450 eV, in the DFT code. The learned potential PET-MAD searched for the face's reconstruction and the film's placing, and DFT relaxed the lowest that it found, with the ceramic's lower half held and the film's outer layers rigid. There is no dipole correction. Each material's crystal and surface energy, and an insulator's band edges, were calculated once beforehand, and aren't among this design's timed runs.", "check_against_measurements": {"summary": "The work of adhesion was compared with published wetting, mostly read at second hand (Samsonov 1980, Xiao 1996, Nicholas 1998, Frage 2002, and others). Nearly all is of liquid drops, whose works were divided by 0.78, the median ratio of the liquids' measured tensions to the calculated surface energies. Only six pairs on these crystals were scored, too few for a verdict. Changes between Ag, Cu, Co and Ni on TiN were 0.89 J/m² off, against 1.68 for predicting none. The one change of substrate was 2.7 J/m² off, against a single doubtful angle for Co on ZrN, so the least change is supported only for a change of metal. On TiN and TiC, Ag, Cu, Co and Sn came out 0.5 to 1.2 J/m² too high. Pairs that reacted in the laboratory or were disputed were left out, though some are allowed here, such as Co on TiC. The angle was not scored, and the height is unchecked. Those six are all on the rock salt structure. Two that were found later, Cu on Mo₂C and Ag on Ti₂SnC, were missed by 0.1 and 0.2 J/m². The second was calculated to wet fully, so its value is just twice silver's surface energy. The other structures are unchecked, as are films of Sb, Bi and compounds.", "properties": {"work of adhesion": {"bar": "missed, with an error in a change of 1.30 J/m² where at most 0.45 was allowed, on 4 independent changes where 8 were needed", "least_change_taken_as_resolved": "1.5 J/m²"}}}, "warnings": ["This face's ending names its highest atoms, or an ionic crystal's highest cation, which needn't make up its whole outer plane.", "To fit the cell, the film is strained by over 7% in one direction, far more than a thick film would hold. The work to part is that strained film's, while the metal's surface energy, which sets the contact angle and caps the work of adhesion, is the unstrained one.", "There is no spin–orbit coupling, which weakens the bonds of metallic bismuth, and lowers the conduction edge of a compound of lead or bismuth."], "caution": "Some of these results are doubtful; see the notes after them.", "work_of_adhesion_J_per_m2": 0.62, "work_to_part_J_per_m2": 1.01, "work_to_part_before_sides_relax_J_per_m2": 1.48, "work_to_part_by_PET_MAD_J_per_m2": 0.57, "given_back_as_sides_relax_J_per_m2": {"film": 0.23, "ceramic": 0.24}, "contact_angle_degrees": 0, "metal_surface_energy_J_per_m2": 0.31, "ceramic_surface_energy_mean_of_both_faces_J_per_m2": 3.29, "first_layer_above_highest_ceramic_atom_angstrom": 1.64, "first_layer_to_nearest_ceramic_atom": {"Bi–Ta": {"least_angstrom": 2.87, "mean_angstrom": 3.22, "film_atoms": 6, "film_atoms_near_the_least": 4, "near_means_within_angstrom": 0.35}, "Bi–N": {"least_angstrom": 2.33, "mean_angstrom": 2.99, "film_atoms": 6, "film_atoms_near_the_least": 2, "near_means_within_angstrom": 0.35}}, "in_the_top_angstrom_of_a_cell_of_the_bare_face": "2 N and 1 Ta", "area_angstrom2": 105.0, "film_principal_strains": [0.0947, -0.0967], "angle_as_laid_between_film_shortest_in_plane_bond_and_face_shortest_repeat_degrees": 11.5, "k_mesh": [3, 2, 1], "crystals": ["TaN is indexed in P-62m, with a = 5.189 Å, c = 2.904 Å, as DFT relaxed it. It started from the Crystallography Open Database's entry 2106407, which PET-MAD relaxed first.", "Bi is indexed in R-3m, with a = 4.521 Å, c = 12.034 Å, as DFT relaxed it. It started from the Crystallography Open Database's entry 9009658, which PET-MAD relaxed first."], "structure_relaxed_by_PET_MAD": {"cell_angstrom": [[6.792, 5.886, 0.0], [-4.255, 11.772, 0.0], [0.0, 0.0, 31.554]], "elements": ["Ta", "Ta", "Ta", "N", "N", "N", "N", "N", "N", "N", "N", "N", "Ta", "Ta", "Ta", "Ta", "Ta", "Ta", "Ta", "Ta", "Ta", "N", "N", "N", "N", "N", "N", "N", "N", "N", "Ta", "Ta", "Ta", "Ta", "Ta", "Ta", "Ta", "Ta", "Ta", "N", "N", "N", "N", "N", "N", "N", "N", "N", "Ta", "Ta", "Ta", "Ta", "Ta", "Ta", "Ta", "Ta", "Ta", "N", "N", "N", "N", "N", "N", "N", "N", "N", "Ta", "Ta", "Ta", "Ta", "Ta", "Ta", "Ta", "Ta", "Ta", "N", "N", "N", "N", "N", "N", "N", "N", "N", "Ta", "Ta", "Ta", "Ta", "Ta", "Ta", "Bi", "Bi", "Bi", "Bi", "Bi", "Bi", "Bi", "Bi", "Bi", "Bi", "Bi", "Bi", "Bi", "Bi", "Bi", "Bi", "Bi", "Bi", "Bi", "Bi", "Bi", "Bi", "Bi", "Bi", "Bi", "Bi", "Bi", "Bi", "Bi", "Bi", "Bi", "Bi", "Bi", "Bi", "Bi", "Bi"], "positions_angstrom": [[0.015, 7.306, 13.71], [0.869, 13.172, 13.661], [5.965, 7.272, 13.674], [-2.99, 10.049, 13.544], [2.112, 4.193, 13.576], [2.96, 10.083, 13.57], [0.911, 14.934, 14.44], [-0.797, 3.133, 14.44], [0.156, 9.046, 14.558], [-0.54, 11.778, 13.341], [4.545, 5.882, 13.324], [-1.383, 5.886, 13.302], [0.965, 10.139, 13.143], [1.814, 16.022, 13.109], [0.09, 4.257, 13.163], [3.38, 11.978, 13.079], [-2.568, 11.946, 13.067], [2.525, 6.076, 13.072], [-2.032, 9.114, 12.124], [3.056, 3.239, 12.142], [3.897, 9.132, 12.132], [0.798, 5.955, 11.755], [1.636, 11.839, 11.768], [6.732, 5.945, 11.76], [-0.234, 9.804, 11.379], [0.601, 15.681, 11.37], [-1.08, 3.906, 11.388], [3.902, 13.322, 11.413], [-2.043, 13.324, 11.42], [3.057, 7.441, 11.418], [1.003, 8.003, 11.157], [1.843, 13.878, 11.142], [0.156, 2.103, 11.148], [-1.257, 6.032, 11.145], [-0.417, 11.916, 11.148], [4.679, 6.029, 11.147], [-3.396, 10.779, 10.219], [1.705, 4.891, 10.222], [2.553, 10.778, 10.229], [-0.616, 7.573, 9.768], [0.229, 13.459, 9.768], [5.33, 7.573, 9.768], [-1.631, 11.439, 9.424], [3.47, 5.553, 9.424], [4.315, 11.439, 9.424], [2.493, 15.014, 9.424], [0.802, 3.241, 9.424], [1.648, 9.128, 9.424], [-2.7, 7.691, 9.216], [-1.855, 13.577, 9.216], [3.246, 7.691, 9.216], [-0.436, 9.653, 9.216], [0.409, 15.539, 9.216], [-1.282, 3.767, 9.216], [0.267, 6.555, 8.24], [1.113, 12.441, 8.24], [6.214, 6.555, 8.24], [-2.008, 9.183, 7.776], [3.093, 3.297, 7.776], [3.938, 9.183, 7.776], [2.9, 13.083, 7.514], [1.209, 1.311, 7.514], [2.055, 7.197, 7.514], [0.223, 10.76, 7.514], [5.324, 4.874, 7.514], [-0.622, 4.874, 7.514], [2.683, 15.224, 7.27], [0.992, 3.452, 7.27], [1.837, 9.338, 7.27], [-1.865, 11.279, 7.268], [3.236, 5.393, 7.268], [4.081, 11.279, 7.268], [-1.084, 8.114, 6.273], [-0.238, 14.0, 6.273], [4.863, 8.114, 6.273], [-3.497, 10.895, 5.946], [1.604, 5.009, 5.946], [2.45, 10.895, 5.946], [0.676, 8.833, 5.5], [1.521, 14.719, 5.5], [-0.17, 2.947, 5.5], [-2.049, 6.472, 5.503], [-1.203, 12.358, 5.503], [3.898, 6.472, 5.503], [2.627, 12.909, 5.502], [0.936, 1.137, 5.502], [1.782, 7.023, 5.502], [0.432, 11.007, 5.502], [5.533, 5.121, 5.502], [-0.413, 5.121, 5.502], [3.304, 13.333, 15.889], [3.656, 18.571, 16.022], [2.786, 23.363, 16.358], [7.045, 16.18, 16.523], [6.551, 21.638, 16.331], [-0.641, 20.196, 16.106], [0.112, 22.835, 17.678], [4.252, 15.985, 17.595], [3.986, 21.087, 17.97], [3.903, 25.592, 18.127], [7.704, 19.267, 17.807], [1.061, 18.26, 17.684], [1.843, 10.337, 20.43], [1.557, 15.242, 20.43], [1.27, 20.147, 20.43], [5.239, 13.28, 20.43], [4.953, 18.185, 20.43], [4.666, 23.09, 20.43], [2.88, 12.953, 22.043], [2.593, 17.858, 22.043], [2.307, 22.764, 22.043], [6.276, 15.896, 22.043], [5.99, 20.802, 22.043], [-1.089, 19.82, 22.043], [-0.052, 22.436, 24.441], [3.916, 15.569, 24.441], [3.63, 20.474, 24.441], [3.344, 25.38, 24.441], [7.312, 18.512, 24.441], [0.234, 17.531, 24.441], [1.843, 10.337, 26.054], [1.557, 15.242, 26.054], [1.27, 20.147, 26.054], [5.239, 13.28, 26.054], [4.953, 18.185, 26.054], [4.666, 23.09, 26.054]]}, "structure_relaxed_by_DFT": {"cell_angstrom": [[6.792, 5.886, 0.0], [-4.255, 11.772, 0.0], [0.0, 0.0, 31.554]], "elements": ["Ta", "Ta", "Ta", "N", "N", "N", "N", "N", "N", "N", "N", "N", "Ta", "Ta", "Ta", "Ta", "Ta", "Ta", "Ta", "Ta", "Ta", "N", "N", "N", "N", "N", "N", "N", "N", "N", "Ta", "Ta", "Ta", "Ta", "Ta", "Ta", "Ta", "Ta", "Ta", "N", "N", "N", "N", "N", "N", "N", "N", "N", "Ta", "Ta", "Ta", "Ta", "Ta", "Ta", "Ta", "Ta", "Ta", "N", "N", "N", "N", "N", "N", "N", "N", "N", "Ta", "Ta", "Ta", "Ta", "Ta", "Ta", "Ta", "Ta", "Ta", "N", "N", "N", "N", "N", "N", "N", "N", "N", "Ta", "Ta", "Ta", "Ta", "Ta", "Ta", "Bi", "Bi", "Bi", "Bi", "Bi", "Bi", "Bi", "Bi", "Bi", "Bi", "Bi", "Bi", "Bi", "Bi", "Bi", "Bi", "Bi", "Bi", "Bi", "Bi", "Bi", "Bi", "Bi", "Bi", "Bi", "Bi", "Bi", "Bi", "Bi", "Bi", "Bi", "Bi", "Bi", "Bi", "Bi", "Bi"], "positions_angstrom": [[-0.083, 7.284, 13.674], [0.612, 13.152, 13.933], [5.737, 7.286, 13.968], [-3.017, 10.144, 13.532], [2.068, 4.285, 13.587], [2.913, 10.186, 13.558], [0.336, 15.088, 13.98], [-1.345, 3.286, 13.967], [-0.178, 9.126, 14.314], [-0.553, 11.713, 13.246], [4.583, 5.864, 13.246], [-1.453, 5.915, 13.223], [0.951, 10.169, 13.049], [1.803, 16.048, 13.021], [0.091, 4.293, 13.07], [3.234, 12.075, 13.092], [-2.673, 12.069, 13.052], [2.488, 6.177, 13.13], [-2.026, 9.157, 12.157], [3.118, 3.242, 12.249], [3.976, 9.139, 12.23], [0.805, 5.98, 11.793], [1.67, 11.822, 11.683], [6.775, 5.924, 11.68], [-0.25, 9.808, 11.318], [0.601, 15.68, 11.316], [-1.076, 3.909, 11.324], [3.908, 13.369, 11.392], [-2.02, 13.365, 11.4], [3.085, 7.481, 11.414], [1.016, 8.002, 11.14], [1.844, 13.869, 11.141], [0.165, 2.094, 11.143], [-1.276, 6.046, 11.144], [-0.412, 11.938, 11.148], [4.695, 6.057, 11.15], [-3.396, 10.771, 10.178], [1.687, 4.91, 10.223], [2.546, 10.778, 10.18], [-0.616, 7.573, 9.768], [0.229, 13.459, 9.768], [5.33, 7.573, 9.768], [-1.631, 11.439, 9.424], [3.47, 5.553, 9.424], [4.315, 11.439, 9.424], [2.493, 15.014, 9.424], [0.802, 3.241, 9.424], [1.648, 9.128, 9.424], [-2.7, 7.691, 9.216], [-1.855, 13.577, 9.216], [3.246, 7.691, 9.216], [-0.436, 9.653, 9.216], [0.409, 15.539, 9.216], [-1.282, 3.767, 9.216], [0.267, 6.555, 8.24], [1.113, 12.441, 8.24], [6.214, 6.555, 8.24], [-2.008, 9.183, 7.776], [3.093, 3.297, 7.776], [3.938, 9.183, 7.776], [2.9, 13.083, 7.514], [1.209, 1.311, 7.514], [2.055, 7.197, 7.514], [0.223, 10.76, 7.514], [5.324, 4.874, 7.514], [-0.622, 4.874, 7.514], [2.683, 15.224, 7.27], [0.992, 3.452, 7.27], [1.837, 9.338, 7.27], [-1.865, 11.279, 7.268], [3.236, 5.393, 7.268], [4.081, 11.279, 7.268], [-1.084, 8.114, 6.273], [-0.238, 14.0, 6.273], [4.863, 8.114, 6.273], [-3.497, 10.895, 5.946], [1.604, 5.009, 5.946], [2.45, 10.895, 5.946], [0.676, 8.833, 5.5], [1.521, 14.719, 5.5], [-0.17, 2.947, 5.5], [-2.049, 6.472, 5.503], [-1.203, 12.358, 5.503], [3.898, 6.472, 5.503], [2.627, 12.909, 5.502], [0.936, 1.137, 5.502], [1.782, 7.023, 5.502], [0.432, 11.007, 5.502], [5.533, 5.121, 5.502], [-0.413, 5.121, 5.502], [3.286, 13.433, 15.781], [4.059, 18.77, 15.801], [2.235, 23.068, 16.176], [6.768, 16.075, 16.386], [6.233, 22.001, 16.005], [-1.214, 19.899, 15.604], [-0.486, 22.68, 17.386], [3.956, 16.195, 17.513], [3.847, 21.087, 17.817], [3.442, 25.324, 17.801], [7.305, 19.296, 17.041], [1.116, 18.461, 17.035], [1.5, 10.464, 20.04], [1.214, 15.369, 20.04], [0.928, 20.274, 20.04], [4.897, 13.407, 20.04], [4.61, 18.312, 20.04], [4.324, 23.217, 20.04], [2.537, 13.08, 21.653], [2.251, 17.985, 21.653], [1.964, 22.89, 21.653], [5.933, 16.023, 21.653], [5.647, 20.928, 21.653], [-1.432, 19.947, 21.653], [-0.395, 22.563, 24.051], [3.574, 15.696, 24.051], [3.287, 20.601, 24.051], [3.001, 25.506, 24.051], [6.97, 18.639, 24.051], [-0.109, 17.658, 24.051], [1.5, 10.464, 25.664], [1.214, 15.369, 25.664], [0.928, 20.274, 25.664], [4.897, 13.407, 25.664], [4.61, 18.312, 25.664], [4.324, 23.217, 25.664]]}, "work_of_adhesion_is_capped": "The calculated work to part is larger than the metal's own work of cohesion, so the work of adhesion is the latter. The work to part is the interface's, and a margin of under about 0.1 J/m² doesn't settle which would break first.", "notes_on_the_results": {"warnings": ["The first layer's atoms have moved sideways against one another by 0.7 Å in rms, so that layer has turned or rearranged under the rest of the film, and the results are for that structure. In PET-MAD this placing takes 0.57 J/m² to part, against a median of 0.57 for all 16."]}, "run_times": ["search of a film's placings with PET-MAD (126 atoms): 116 s on 16 vCPUs (AMD EPYC).", "r²SCAN+rVV10 relaxation of a slab, 5 runs (36 to 126 atoms): 63 to 1,166 s each on 16 vCPUs (AMD EPYC, Intel Xeon)."]}